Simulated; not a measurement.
{"formula": "Ca2Ag3Ga", "space_group": "Cm", "property": "Bader charges", "method": {"name": "r²SCAN, with Bader's analysis of the density", "program": "our DFT code", "known_error": "In our tests on over 100 crystals, our DFT code's and VASP's mean charges of an element differed by 0.01 e in the median, and by about 0.3 e at most, in perchlorates, where our DFT code's match a calculation with all the electrons."}, "notes": ["A Bader charge is not an oxidation state: in a salt it's usually smaller, and in an alloy it also counts how the atoms share the space.", "Our own script averages the atoms' charges, and gives any maximum of the density on a bond between two like atoms of a non-metal or metalloid to those atoms.", "Electrons between the atoms, as in an electride, count as an atom's unless the density has a maximum there."], "structure": {"cell": {"a": 10.603, "b": 4.71, "c": 7.338, "beta": 132.61}, "sites": [["Ca", "2a", 0, 0, 0], ["Ca", "2a", 0.0983, 0, 0.6], ["Ag", "2a", 0.3743, 0, 0.5635], ["Ag", "2a", 0.398, 0, 0.1906], ["Ag", "2a", 0.7094, 0, 0.0256], ["Ga", "2a", 0.7227, 0, 0.4129]], "relaxed_in": "r²SCAN", "starting_structure": "a calculated one from the Alexandria database"}, "values": {"mean_charges_e": {"Ca": 1.39, "Ag": -0.78, "Ga": -0.45}, "mean_basin_volumes_Å3": {"Ca": 14.9, "Ag": 27.1, "Ga": 23.9}}, "ground_state": {"method": "r²SCAN", "program": "our DFT code", "energy_above_hull_meV_per_atom": 23, "magnetic_order": "none"}, "run_times": {"this_property": ["Our DFT code, r²SCAN single point with Bader charges (6 atoms, 720 k-points): 61 s on 4 vCPUs (AMD EPYC)."]}}